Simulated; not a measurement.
{"formula": "Sc2Pd8Si", "space_group": "Immm", "property": "orbital make-up of the electronic states", "method": {"name": "r²SCAN, with Löwdin's projections of the states", "program": "our DFT code", "known_error": "In our tests on 61 crystals, our DFT code and VASP agreed within 0.05 eV on a centre and 1 point on a share nine times in ten, but another choice of orbitals often changes a share by 10 to 60% of itself, and typically moves a centre by 0.1 eV, or by 0.3 for an early metal's d and 0.7 for a metal's p."}, "notes": ["Our DFT code projects the states on free atoms' orbitals, made orthogonal by Löwdin's method, and our own script averages over energy, so counts and shares are approximate.", "A shell's centre is the mean energy of the middle 80% of its filled states, over all its element's atoms, and its marks are the means around their 10% and 90% points. Its count includes its share of the bonds, so a formally empty shell has one too.", "Energies are from the Fermi level, and states are counted down to −12 eV, or −17 for Sc 3d and Si 3p. A shell may have gaps between its marks, so its centre is a mean and needn't be a level. Weight in a distant band can pull a mark far out, and the centre too.", "Densities of states are of both spins, and are converged to about 5%, except beside narrow peaks and in dips. Those at the Fermi level are averaged over about 0.1 eV, so beside a steep edge they take in its tail.", "The rest of the states lies in shells that aren't named, such as most elements' outer s, or in no orbital, as between the atoms. Most metals' empty p shells aren't projected on, so their neighbours' counts and shares take in part of that weight.", "The d shell of Sc is wide enough to take in part of the neighbours' states, so its weight in the filled states and at the Fermi level can be too high."], "values": {"filled_shells": {"Sc 3d": {"electrons_per_atom": 1.7, "centre_eV": -2.68, "lower_mark_eV": -4.8, "upper_mark_eV": -0.5}, "Pd 4d": {"electrons_per_atom": 9.3, "centre_eV": -3.05, "lower_mark_eV": -4.8, "upper_mark_eV": -1.3}, "Si 3p": {"electrons_per_atom": 2.7, "centre_eV": -4.22, "lower_mark_eV": -5.9, "upper_mark_eV": -0.7}}, "states_at_the_fermi_level_per_eV_per_atom": 0.27, "mean_states_per_eV_per_atom_in_ranges_from_the_fermi_level": {"−1.5 to 0 eV": 0.7, "−0.3 to 0 eV": 0.32, "0 to 0.3 eV": 0.31, "0 to 1.5 eV": 0.33}, "shares_at_the_fermi_level_percent": {"Pd 4d": 29, "Sc 3d": 24, "Si 3p": 13, "the rest": 34}, "states_at_the_fermi_level_per_eV_per_atom_of_its_element": {"Sc 3d": 0.36, "Pd 4d": 0.11, "Si 3p": 0.39}}, "structure": {"cell": {"a": 4.461, "b": 5.696, "c": 13.652}, "sites": [["Sc", "4i", 0, 0, 0.1888], ["Pd", "4g", 0, 0.2524, 0], ["Pd", "4j", 0.5, 0, 0.3135], ["Pd", "8l", 0, 0.257, 0.3675], ["Si", "2c", 0.5, 0.5, 0]], "relaxed_in": "r²SCAN", "starting_structure": "a calculated one from the Alexandria database"}, "ground_state": {"method": "r²SCAN", "program": "our DFT code", "energy_above_hull_meV_per_atom": 107, "magnetic_order": "none"}, "repeats": [{"of": "the analysis of the shells", "report": ["Our own script projected VASP's r²SCAN states of our DFT code's structure on free atoms' orbitals, made orthogonal by Löwdin's method, so counts and shares are approximate.", "Filled states per atom, of the shells that this analysis covers, with their centre, and in brackets their mean energies around the 10% and the 90% mark: Sc 3d, 1.7 electrons at −2.69 eV (−4.79 to −0.46); Pd 4d, 9.3 electrons at −3.05 eV (−4.83 to −1.34); Si 3p, 2.7 electrons at −4.24 eV (−5.94 to −0.71).", "Energies are from the Fermi level, and states are counted down to −12 eV, or −17 for Sc 3d and Si 3p. A shell may have gaps between its marks, and a little weight in a distant band can pull either one far out. The d shell of Sc is wide enough to take in part of its neighbours' states, so its count can be too high."]}, {"of": "the analysis of the Fermi level", "report": ["Our own script projected VASP's r²SCAN states of our DFT code's structure on free atoms' orbitals, made orthogonal by Löwdin's method, so counts and shares are approximate.", "States at the Fermi level, per eV and per atom of each element: Sc 3d 0.378, Pd 4d 0.117 and Si 3p 0.403. So the states there are 24% Sc 3d, 29% Pd 4d, 13% Si 3p and 34% in other orbitals. The d shell of Sc is wide enough to take in part of its neighbours' states, so its share can be too high.", "All the states, of both spins, per eV and atom: 0.290 at the Fermi level. Below it they average 0.318 over 0.3 eV and 0.703 over 1.5 eV, and above it 0.308 and 0.332.", "Within 1.5 eV of the Fermi level, and averaged over about 0.1 eV, that density is highest (1.26) at the lower end of that range. It is lowest (0.25) at +0.85 eV."]}], "notes_on_the_results": {"notes": ["Within 1.5 eV of the Fermi level the density of states, per eV and atom and averaged over about 0.1 eV, is highest (1.24) at the lower end of that range. Within 1.5 eV of the Fermi level it is lowest (0.25) at +0.85 eV."]}, "run_times": {"this_property": ["Our DFT code, r²SCAN single point with density of states (11 atoms, 9×9×9 k-mesh, 16×16×16 k-mesh for the density of states): 69 s on 16 vCPUs (Intel Xeon)."]}}